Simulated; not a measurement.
{"property": "binding of a point defect to a dislocation", "host": "Si", "host_structure": "diamond-cubic", "dislocation": "90° Shockley partial", "burgers_vector": "1/6⟨112⟩, 2.22 Å long", "line": "⟨110⟩", "glide_plane": "{111}", "form": "glide set, with the double-period reconstruction", "defect": "Zn in place of Si", "series": ["Substitutes for Si, and its vacancy, at the 90° Shockley partial (double period) in Si, by defect", "Zn in place of Si at the dislocations of Si, by dislocation", "Substitutional Zn at the 90° Shockley partial (double period) in diamond-cubic elements, by host"], "definition": "The defect's energy in the perfect crystal less that at its best place found at the core, each over the same cell without it, so that a positive value means attraction. The defect is defined by the atoms added and removed, and may take any shape. The main value has the Fermi level at the middle of each method's own gap, and on each side the charge that HSE06 makes stable there, among those found. The cores' own bands keep their filling.", "cell": "A periodic cell of 576 atoms, 15.4 Å long along the line, has two straight dislocations of opposite sign, joined by a ribbon of intrinsic stacking fault. Each lies 19 Å from the nearest other, and the cell was strained to cancel its mean stress, except along the line. One dislocation takes the defect.", "method": "Plane-wave PAW DFT in our DFT code, at 0 K, with no vibrations or spin–orbit coupling. Every run has a cutoff of 330 eV (the middle of its fade, and below the program's default for many elements) and Gaussian smearing of 0.01 eV. r²SCAN relaxed the structures, at its own lattice. The values in HSE06 and a dielectric-dependent r²SCAN hybrid (8.5% exact exchange, which is 1/ε∞ in r²SCAN) are single points on those. Each supercell's energy follows our DFT code's search for lower electronic states, magnetic ones included. The reference is a perfect supercell of 576 atoms with the same length along the line. Forces are under 0.02 eV/Å, at the k-point (¼, ¼, ¼). Charged cells have Kumagai and Oba's correction, with r²SCAN's static permittivity (a mean of 11.7), and the two cells are aligned by the potential at the atoms farthest from the cores. A charge counts only where our own test finds its carriers bound to the defect, and not spread through the cell or along a core. A carrier that only a hybrid's own relaxation would trap is missed.", "search": "At the core the learned potential PET-MAD made 79 relaxations, from unlike sites and from random leaps. At each charge of the main search another learned potential relaxed 59 starts. DFT relaxed 21 structures: the lowest of those and some sites picked for their strain or bonding, and at other charges its own lowest and some with a bond opened. The perfect crystal was searched likewise, with 9 in DFT.", "known_errors": "This kind of calculation missed its small check against measurements. In Si, r²SCAN binds neutral O 44% and neutral B 90% more strongly than measured, and neutral Au 53% more weakly, though measurements average over sites. A weaker check of sites, mostly against images of nitride alloys, passed with 9 of 10: in eight cases in GaN, AlN and diamond (four from one experiment) r²SCAN puts the solute on the observed side of the core, as its size alone would, and in GaN it picks the dislocation that gathers more Al, but not the one that gathers more Mg. Binding energies in other hosts, and the charge levels, are unchecked. In 15 repeats, a cell with 1.8 times the atoms changed r²SCAN's binding by 0.025 eV (3%) on average, and by up to 0.08 eV (20%) for a charged dopant in GaAs. In 5, a longer line changed it by 0.016 eV (1%) on average. In 29 random cases, two searches from different seeds, one twice as wide and neither with exchanges of atoms, gave main values within 0.05 eV in 25. For a vacancy and an interstitial in SiC they differed by 0.6 and 0.7 eV (19 and 66%). In 6 cases the energy at some charge differed by over 0.1 eV, so the other charges and the levels are less sure. On 67 bindings in 14 semiconductors, r²SCAN in VASP differed by 0.024 eV (2%) on average, and at most by 0.18 eV (43%), for Cu in InP. That leaves out five in which VASP ended in another spin state, and those in which it gave no value. In 58 tests of r²SCAN, PBEsol and RPBE on small cells, these settings gave forces within 0.5% of those at 600 eV with the default cores.", "charge": {"at_the_core": 0, "in_the_perfect_crystal": -1}, "binding_energy_eV": {"r²SCAN": 0.8, "HSE06": 0.87, "dielectric-dependent r²SCAN hybrid": 0.81}, "agreement": "All find attraction. They span 0.07 eV, or 8% of their mean size.", "by_charge": {"+2": {"r²SCAN at the core": "leaves holes in a band", "r²SCAN in the perfect crystal": "4 Si at 2.35–2.40 Å, 0.0 μB, and metastable, as freeing carriers to a band gains 0.10 eV"}, "+1": {"r²SCAN at the core": "not calculated", "r²SCAN in the perfect crystal": "4 Si at 2.36–2.42 Å, 1.0 μB"}, "0": {"r²SCAN at the core": "4 Si at 2.39–2.46 Å, 0.0 μB", "r²SCAN in the perfect crystal": "4 Si at 2.36–2.39 Å, 0.0 μB", "binding_eV": {"r²SCAN": 1.02, "HSE06": 1.22}}, "−1": {"r²SCAN at the core": "4 Si at 2.38–2.43 Å, 1.0 μB", "r²SCAN in the perfect crystal": "4 Si at 2.34–2.45 Å, 1.0 μB", "binding_eV": {"r²SCAN": 0.76, "HSE06": 0.82}}, "−2": {"r²SCAN at the core": "4 Si at 2.37–2.42 Å, 0.0 μB", "r²SCAN in the perfect crystal": "4 Si at 2.33–2.34 Å, 0.0 μB", "binding_eV": {"r²SCAN": 0.6, "HSE06": 0.67}}}, "charge_levels": {"about": "Transitions between the charges that count, in eV above the perfect crystal's valence edge, so with no shallow, hydrogen-like ones. HSE06 has only the charges that r²SCAN makes stable in or near its gap, at the core or in the crystal. The core's are given only within the window in which the clean core stays neutral, as judged by the clean array's bands and by opening a bond to trap two carriers.", "r²SCAN": {"crystal's_gap": 0.77, "in_the_perfect_crystal": {"+1/0": 0.01, "0/−1": 0.16, "−1/−2": 0.45}, "window": [0.07, 0.59], "at_the_core": {"0/−1": 0.42}, "binding_eV_with_the_Fermi_level_at_the_window's_ends": [1.02, 0.63]}, "HSE06": {"crystal's_gap": 1.15, "in_the_perfect_crystal": {"+1/0": 0.04, "0/−1": 0.23, "−1/−2": 0.65}, "window": [0.09, 0.97], "at_the_core": {"0/−1": 0.62, "−1/−2": 0.81}, "binding_eV_with_the_Fermi_level_at_the_window's_ends": [1.22, 0.67]}}, "by_place": {"about": "r²SCAN's binding at each unlike place that it relaxed, with the charge 0 there and in the perfect crystal. It leaves out 1 where the defect didn't hold that charge or the other dislocation changed, which may be lower.", "columns": ["x from the core's middle (Å)", "y", "the clean site's volume (% over the crystal's)", "nearest atoms", "binding (eV)"], "rows": [[0.7, 0.6, 2.3, "4 Si at 2.39–2.46 Å", 1.02], [-0.6, 0.5, 2.2, "4 Si at 2.39–2.45 Å", 0.96], [0.0, 2.8, 6.6, "4 Si at 2.37–2.50 Å", 0.84], [0.6, -0.4, 0.0, "4 Si at 2.38–2.53 Å", 0.79], [-0.5, -0.5, 0.8, "4 Si at 2.37–2.57 Å", 0.74], [10.0, 10.0, 0.1, "4 Si at 2.34–2.40 Å", 0.08, "between the dislocations"], [-2.3, -3.7, -5.9, "4 Si at 2.28–2.40 Å", 0.02]]}, "structures_in_r²SCAN": {"about": "Of the main states. Atoms are given in Å from the guest, with z along the line, and at the core y normal to {111}. The crystal's nearest neighbours are 2.36 Å apart. A Löwdin charge depends on its basis, and suits only a comparison of the two places.", "clean_core": {"period_ang": 7.7, "in_7.70_ang_of_line": {"rings_of_3_4_5_or_7_atoms": {"5": 4, "7": 8}, "atoms_without_their_four_usual_neighbours": {}}, "shortest_and_longest_bonds_ang": {"Si–Si": [2.31, 2.46]}, "least_and_greatest_bond_angle_deg": [94, 134]}, "at_the_core": {"ang_from_the_core's_middle": 0.9, "side": "away from the extra half-plane (stretched)", "clean_site's_Voronoi_volume_percent_over_the_crystal's": 2.3, "clean_site's_neighbours": {"Si": 4}, "electron's_potential_energy_at_the_clean_site_over_the_far_atoms'_eV": -0.11, "nearest_atoms": "4 Si at 2.39–2.46 Å", "ang_off_its_site": 0.14, "host_atoms_that_moved_over_0.3_bonds": 0, "Lowdin_charge_e": 1.22, "moment_added_to_the_cell_muB": 0.0, "atoms": ["Zn 0.00 0.00 0.00", "Si -0.73 2.23 -0.42", "Si 0.03 -0.99 2.18", "Si -1.13 -0.98 -1.88", "Si 2.15 -1.03 -0.59", "Si 1.58 2.99 -0.50", "Si 3.25 -0.12 1.29", "Si -3.37 -1.01 -0.75", "Si -0.57 -3.22 1.57", "Si 2.78 2.23 1.41", "Si -1.90 3.03 1.47", "Si 3.01 -0.14 -2.58", "Si 2.20 -1.06 3.14", "Si -1.37 -0.10 3.78", "Si -0.66 -3.27 -2.29", "Si 0.39 -4.10 -0.39", "Si -0.83 2.21 3.44", "Si 2.56 -3.32 -0.51"]}, "in_the_perfect_crystal": {"nearest_atoms": "4 Si at 2.34–2.45 Å", "ang_off_its_site": 0.08, "host_atoms_that_moved_over_0.3_bonds": 0, "Lowdin_charge_e": 1.25, "moment_added_to_the_cell_muB": 1.0, "guest's_Hirshfeld_moment_muB": 0.12, "charge_correction_eV": 0.07, "atoms": ["Zn 0.00 0.00 0.00", "Si 1.17 -0.82 1.84", "Si -2.18 -0.83 -0.11", "Si 0.07 2.34 -0.12", "Si 1.15 -0.79 -2.01", "Si -1.05 3.11 1.81", "Si -3.29 -0.04 1.82", "Si 0.06 -0.04 3.77", "Si 1.16 -3.16 1.90", "Si -2.22 -3.16 -0.06", "Si 3.37 -0.03 1.89", "Si -3.32 -0.03 -1.98", "Si 1.13 -3.14 -1.97", "Si 2.25 3.16 -0.07", "Si -1.07 3.15 -1.99", "Si 3.36 -0.01 -1.97", "Si 0.03 -0.01 -3.90"]}}, "run_times": ["r²SCAN relaxation of the host alone in the dipole's cell, with a search for lower electronic states, in our DFT code (576 atoms): 339 s on 32 vCPUs (AMD EPYC).", "a search of a defect's sites and shapes, with the learned potential PET-MAD, 2 runs (576 atoms): 184 to 238 s each on 16 vCPUs (AMD EPYC).", "r²SCAN relaxation of the defect in the dipole's cell, with a search for lower electronic states, in our DFT code, 21 runs (576 atoms): 26 to 120 s each on one H100.", "relaxations with a learned potential, and not DFT, 9 runs (576 atoms): 4 to 15 s each on one shared H100.", "HSE06 single point of the defect in the dipole's cell, with a search for lower electronic states, in our DFT code, 3 runs (576 atoms): 47 to 50 s each on one H100.", "HSE06 single point of the host alone in the dipole's cell, with a search for lower electronic states, in our DFT code (576 atoms): 44 s on one H200.", "r²SCAN relaxation of carriers that the clean core traps, in the dipole's cell, with a search for lower electronic states, in our DFT code, 2 runs (576 atoms): 328 to 339 s each on 32 vCPUs (AMD EPYC).", "dielectric-dependent r²SCAN hybrid single point of the defect in the dipole's cell, with a search for lower electronic states, in our DFT code (576 atoms): 62 s on one H100.", "dielectric-dependent r²SCAN hybrid single point of the host alone in the dipole's cell, with a search for lower electronic states, in our DFT code (576 atoms): 54 s on one H200.", "r²SCAN relaxation of the host alone in the perfect supercell, with a search for lower electronic states, in our DFT code (576 atoms): 321 s on 32 vCPUs (AMD EPYC).", "r²SCAN relaxation of the defect in the perfect supercell, with a search for lower electronic states, in our DFT code, 9 runs (576 atoms): 27 to 103 s each on one H100.", "HSE06 single point of the defect in the perfect supercell, with a search for lower electronic states, in our DFT code, 5 runs (576 atoms): 48 to 642 s each on one H100.", "HSE06 single point of the host alone in the perfect supercell, with a search for lower electronic states, in our DFT code (576 atoms): 47 s on one H100.", "dielectric-dependent r²SCAN hybrid single point of the defect in the perfect supercell, with a search for lower electronic states, in our DFT code (576 atoms): 71 s on one H100.", "dielectric-dependent r²SCAN hybrid single point of the host alone in the perfect supercell, with a search for lower electronic states, in our DFT code (576 atoms): 56 s on one H200."]}